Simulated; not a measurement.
{"material": "amorphous MgSrO₂ on monolayer WSe₂", "family": "amorphous insulators on monolayer channels", "design": {"channel": "WSe2", "host": "Sr", "guest": "Mg", "share": 0.5, "nitrogen": 0}, "what": "one periodic stack of amorphous MgSrO₂ and monolayer WSe₂, with two interfaces", "formula": "Mg34Sr34W12H8O72Se24", "method": "A stack is periodic, with one perfect trigonal prismatic sheet of 12 formula units between the two faces of a film of the insulator. The film was melted and quenched alone by the learned potential PET-MAD, with every mass set to 25 u, and four hydrogens on each face, which extra anions balance (two H₂O in an oxide). Restraints kept it within 21 Å, the anions apart, and each hydrogen on an anion near its face. That potential, with D3's dispersion, laid the sheet on the film and set the stack's height. Then r²SCAN+rVV10 relaxed its atoms for up to about eight steps at Γ, and r²SCAN at one other k-point lined up the sheet and the film's middle by the potentials at their atoms. The insulator's edges are medians over 6 cells of the glass alone, which PET-MAD quenched and r²SCAN relaxed. They are from PBE0 with 1/ε∞ of exact exchange, in one snapshot of PET-MAD's zero-point and 300 K vibrations. The sheet is cut from the 2H crystal, as r²SCAN+rVV10 relaxes that. Its edges are the free sheet's in HSE06, each moved as spin–orbit coupling moves r²SCAN's. The code is our DFT code, but for the crystal, the spin–orbit shifts and the glass's ε∞, which are VASP's.", "check_against_measurements": {"summary": "This method failed its check, against 20 barriers for holes by photoemission on MoS₂ and WS₂ of one or more layers. A change of insulator was 1.31 eV off (root mean square), where 0.5 was allowed and predicting no change gives 1.28. The values were 1.0 eV off, and the worst, one each of TiO₂ and ZnO, 2.5 eV. Three changes of channel on silica were 0.95 eV off, against 0.57. Six conduction edges by internal photoemission were from 0.4 eV too low to 1.4 eV too high. These figures are from before hydrogen was tethered to the anions in the melt. The channel's gap, which the barrier for electrons subtracts, is unchecked, as are the density, the permittivity and the bonds.", "properties": {}}, "caveats": ["The barriers rest on the dipoles of the film's faces, which the potential and the assumed amount of hydrogen set, and the standard errors leave that out. The potential feels no long-range field, and nothing keeps a film unpolarised. So a stack's barriers are for the film's middle, between faces whose own can differ by 2 eV. An insulator that is grown on a sheet may meet it quite differently, and its screening of the sheet's gap isn't included.", "A stack has a gap if r²SCAN gives it over 0.3 eV at its one k-point. The others are averaged in, and the mean is unsound if they are the majority.", "By our own rule, a cell is partly crystallised if its cations' strongest Bragg peak is over half a perfect crystal's. Glassy ones have 0.15 to 0.4 of it, and some lie between.", "The hybrid's gaps of these glasses can miss those of real films by about 2 eV either way. Silica's is 9.9 eV against a measured 8.9 (Afanas'ev and Stesmans, 2000).", "The quick quench leaves defects in some films, such as molecules of water, or silicon with under four anions."], "this_stack": {"electron_barrier_ev": 2.359, "hole_barrier_ev": 0.798, "r2scan_gap_at_one_k_point_ev": 1.054}, "mean_of_all_stacks": {"electron_barrier_ev": 2.59, "hole_barrier_ev": 0.567, "percent_with_a_gap": 87.5}, "partly_crystallised": false, "strongest_bragg_peak_of_the_cations": 0.168, "closest_pair_across_without_hydrogen": {"atoms": "Se–O", "angstrom": 2.71}, "hydrogens_on_no_anion": 0, "oxygens_with_two_or_more_hydrogens": 0, "quench_ps": 13.8, "structure_from_learned_potential": {"lattice_angstrom": [[11.424, 0.0, 0.0], [-5.712, 9.894, 0.0], [0.0, 0.0, 27.529]], "sites_fractional": [["W", 0.1676, 0.6618, 0.0527], ["Se", 0.8364, 0.3298, 0.9934], ["Se", 0.8353, 0.3295, 0.1135], ["W", 0.335, 0.9973, 0.0527], ["Se", 0.0022, 0.6626, 0.992], ["Se", 0.0028, 0.664, 0.1132], ["W", 0.1699, 0.1614, 0.0535], ["Se", 0.8354, 0.8293, 0.9924], ["Se", 0.8365, 0.8297, 0.1135], ["W", 0.335, 0.4958, 0.0541], ["Se", 0.0036, 0.1632, 0.993], ["Se", 0.0029, 0.1633, 0.1122], ["W", 0.5031, 0.8305, 0.0528], ["Se", 0.1697, 0.4956, 0.9929], ["Se", 0.1686, 0.4973, 0.1141], ["W", 0.5038, 0.3295, 0.0543], ["Se", 0.1691, 0.9968, 0.9918], ["Se", 0.1687, 0.995, 0.1138], ["W", 0.6701, 0.6633, 0.0536], ["Se", 0.3377, 0.3286, 0.995], ["Se", 0.3358, 0.3291, 0.1141], ["W", 0.8354, 0.9951, 0.053], ["Se", 0.5019, 0.6622, 0.9941], ["Se", 0.5029, 0.6641, 0.1138], ["W", 0.6689, 0.1627, 0.0531], ["Se", 0.3355, 0.8298, 0.9926], ["Se", 0.3345, 0.8289, 0.1122], ["W", 0.8366, 0.4971, 0.0531], ["Se", 0.5031, 0.164, 0.9927], ["Se", 0.5025, 0.1616, 0.1136], ["W", 0.0029, 0.8301, 0.0526], ["Se", 0.6688, 0.4954, 0.9935], ["Se", 0.6706, 0.4972, 0.1143], ["W", 0.0033, 0.3312, 0.0533], ["Se", 0.6703, 0.9968, 0.9929], ["Se", 0.6691, 0.996, 0.1133], ["Mg", 0.8827, 0.4227, 0.5031], ["Sr", 0.6067, 0.0777, 0.6563], ["O", 0.5454, 0.9946, 0.8801], ["O", 0.2312, 0.8994, 0.5593], ["Sr", 0.1238, 0.5726, 0.7472], ["O", 0.9824, 0.269, 0.2844], ["Mg", 0.2032, 0.007, 0.6096], ["O", 0.2073, 0.6984, 0.3496], ["O", 0.1319, 0.1203, 0.2884], ["O", 0.0634, 0.7582, 0.7523], ["Mg", 0.719, 0.5515, 0.4615], ["O", 0.7124, 0.1257, 0.7915], ["O", 0.8333, 0.5169, 0.6493], ["O", 0.8995, 0.8782, 0.2409], ["Sr", 0.1455, 0.1759, 0.7196], ["Sr", 0.2211, 0.5192, 0.6354], ["Sr", 0.4264, 0.8224, 0.5105], ["Sr", 0.8707, 0.2176, 0.5747], ["Mg", 0.1916, 0.8749, 0.6913], ["O", 0.5523, 0.4592, 0.5073], ["O", 0.407, 0.3396, 0.7206], ["Sr", 0.0329, 0.6665, 0.5873], ["Mg", 0.45, 0.5428, 0.5301], ["Mg", 0.2546, 0.5006, 0.8443], ["Mg", 0.6737, 0.602, 0.7912], ["O", 0.8022, 0.3329, 0.8712], ["O", 0.59, 0.2241, 0.7145], ["Mg", 0.5336, 0.0697, 0.319], ["O", 0.1019, 0.2609, 0.3863], ["Mg", 0.2424, 0.0043, 0.5011], ["O", 0.8924, 0.6148, 0.4107], ["O", 0.6587, 0.2071, 0.3643], ["O", 0.5248, 0.9299, 0.5891], ["Sr", 0.7019, 0.394, 0.2838], ["O", 0.3027, 0.182, 0.5331], ["Sr", 0.9308, 0.107, 0.2256], ["Mg", 0.185, 0.5533, 0.5179], ["Sr", 0.1222, 0.4832, 0.4057], ["Sr", 0.8187, 0.7409, 0.3557], ["Mg", 0.5941, 0.8064, 0.599], ["Sr", 0.9028, 0.5623, 0.8305], ["O", 0.7745, 0.6725, 0.8509], ["O", 0.2706, 0.6728, 0.5733], ["Sr", 0.9365, 0.9919, 0.616], ["Mg", 0.737, 0.8935, 0.7077], ["Sr", 0.6589, 0.8372, 0.2801], ["O", 0.5765, 0.7368, 0.536], ["O", 0.4302, 0.6741, 0.8498], ["O", 0.1759, 0.1582, 0.6312], ["O", 0.8941, 0.3474, 0.4401], ["Sr", 0.5307, 0.5307, 0.668], ["O", 0.1195, 0.9058, 0.4489], ["O", 0.8826, 0.5088, 0.2255], ["Sr", 0.0591, 0.4928, 0.2684], ["Sr", 0.3113, 0.7975, 0.8621], ["Mg", 0.4037, 0.7792, 0.7208], ["O", 0.246, 0.9424, 0.2445], ["O", 0.7146, 0.2739, 0.5365], ["Mg", 0.0214, 0.7112, 0.464], ["O", 0.0595, 0.8316, 0.3281], ["Sr", 0.8729, 0.7063, 0.6994], ["Sr", 0.3068, 0.2065, 0.8421], ["O", 0.4956, 0.1853, 0.8135], ["O", 0.7398, 0.4957, 0.7577], ["Sr", 0.482, 0.1238, 0.5657], ["Sr", 0.3597, 0.1941, 0.2595], ["O", 0.3624, 0.5863, 0.7151], ["Sr", 0.6906, 0.4574, 0.5764], ["Sr", 0.3198, 0.8823, 0.4152], ["Mg", 0.0783, 0.9323, 0.2678], ["Sr", 0.9367, 0.8951, 0.8146], ["Sr", 0.8645, 0.174, 0.3575], ["Sr", 0.4483, 0.4771, 0.4098], ["Sr", 0.4823, 0.9777, 0.2147], ["O", 0.1731, 0.6696, 0.4667], ["O", 0.3581, 0.0125, 0.6449], ["Mg", 0.3291, 0.8411, 0.6108], ["Mg", 0.4825, 0.2376, 0.3793], ["O", 0.7784, 0.93, 0.3564], ["Sr", 0.6335, 0.8891, 0.8129], ["Sr", 0.1488, 0.2339, 0.4784], ["Mg", 0.221, 0.922, 0.7825], ["O", 0.5816, 0.908, 0.4424], ["Sr", 0.5445, 0.5707, 0.8875], ["O", 0.9243, 0.3589, 0.7345], ["Mg", 0.5267, 0.0696, 0.7633], ["O", 0.5049, 0.6648, 0.3483], ["O", 0.4943, 0.3003, 0.6215], ["O", 0.679, 0.687, 0.4293], ["O", 0.2503, 0.7383, 0.6735], ["Mg", 0.6367, 0.1739, 0.8477], ["O", 0.4973, 0.4543, 0.8104], ["Mg", 0.4103, 0.187, 0.6833], ["Mg", 0.5482, 0.3348, 0.7667], ["O", 0.3342, 0.232, 0.427], ["O", 0.2833, 0.385, 0.8912], ["Mg", 0.7977, 0.4076, 0.3942], ["Mg", 0.0205, 0.6596, 0.3557], ["Sr", 0.1544, 0.0609, 0.3763], ["Mg", 0.2613, 0.8749, 0.3078], ["O", 0.3845, 0.4813, 0.5978], ["Mg", 0.1493, 0.2923, 0.3137], ["O", 0.4327, 0.0634, 0.4803], ["Sr", 0.9516, 0.2605, 0.822], ["O", 0.369, 0.8746, 0.7777], ["O", 0.4474, 0.8718, 0.298], ["O", 0.2892, 0.4837, 0.483], ["O", 0.9134, 0.4724, 0.3349], ["Mg", 0.3695, 0.4573, 0.7621], ["O", 0.4733, 0.3614, 0.3319], ["Mg", 0.3316, 0.2903, 0.593], ["O", 0.8621, 0.0302, 0.8611], ["O", 0.8757, 0.5952, 0.5129], ["Mg", 0.4607, 0.2733, 0.4795], ["O", 0.019, 0.4404, 0.552], ["O", 0.1204, 0.5595, 0.8362], ["O", 0.698, 0.9937, 0.2216], ["Sr", 0.7636, 0.8707, 0.4872], ["Mg", 0.7807, 0.3947, 0.7082], ["Mg", 0.3562, 0.6813, 0.3231], ["O", 0.6752, 0.6186, 0.2846], ["O", 0.4477, 0.428, 0.2304], ["O", 0.5875, 0.9305, 0.7182], ["O", 0.9064, 0.042, 0.7465], ["Mg", 0.617, 0.806, 0.3944], ["O", 0.7116, 0.79, 0.6457], ["O", 0.2707, 0.4905, 0.3021], ["Mg", 0.8315, 0.1594, 0.728], ["O", 0.0487, 0.8547, 0.642], ["O", 0.1646, 0.9645, 0.8415], ["O", 0.5546, 0.1707, 0.2603], ["O", 0.2554, 0.0467, 0.7297], ["O", 0.1928, 0.3522, 0.7925], ["Sr", 0.6603, 0.1507, 0.4531], ["O", 0.7167, 0.7562, 0.7537], ["O", 0.625, 0.366, 0.4297], ["O", 0.363, 0.0433, 0.351], ["Mg", 0.4641, 0.5053, 0.2968], ["O", 0.925, 0.0674, 0.533], ["O", 0.8321, 0.1164, 0.6558], ["H", 0.8693, 0.8157, 0.2143], ["H", 0.8768, 0.5281, 0.192], ["H", 0.4287, 0.4605, 0.2012], ["H", 0.7079, 0.6225, 0.2521], ["H", 0.8625, 0.0201, 0.8958], ["H", 0.8172, 0.3434, 0.9057], ["H", 0.2451, 0.3706, 0.9232], ["H", 0.582, 0.9878, 0.9107]]}, "structure_after_r2scan": {"lattice_angstrom": [[11.424, 0.0, 0.0], [-5.712, 9.894, 0.0], [0.0, 0.0, 27.529]], "sites_fractional": [["W", 0.0987, 0.5886, 0.0529], ["Se", 0.7637, 0.2541, 0.993], ["Se", 0.7633, 0.2556, 0.115], ["W", 0.2624, 0.9217, 0.0533], ["Se", 0.9315, 0.5895, 0.9922], ["Se", 0.9325, 0.5912, 0.1124], ["W", 0.0991, 0.0874, 0.0543], ["Se", 0.764, 0.7572, 0.9932], ["Se", 0.7655, 0.7558, 0.1151], ["W", 0.2631, 0.421, 0.0544], ["Se", 0.9308, 0.0886, 0.9945], ["Se", 0.9309, 0.0893, 0.1138], ["W", 0.4332, 0.7583, 0.0537], ["Se", 0.0977, 0.4212, 0.9927], ["Se", 0.0974, 0.4238, 0.1149], ["W", 0.4318, 0.2578, 0.0541], ["Se", 0.0984, 0.9236, 0.992], ["Se", 0.0976, 0.921, 0.1151], ["W", 0.5989, 0.5893, 0.0544], ["Se", 0.2637, 0.2536, 0.994], ["Se", 0.2646, 0.2554, 0.1154], ["W", 0.7614, 0.9209, 0.0548], ["Se", 0.4309, 0.5894, 0.9945], ["Se", 0.4316, 0.5902, 0.1148], ["W", 0.5987, 0.0871, 0.0539], ["Se", 0.2656, 0.7566, 0.9926], ["Se", 0.2647, 0.7561, 0.1141], ["W", 0.7639, 0.4218, 0.0531], ["Se", 0.4317, 0.0899, 0.9933], ["Se", 0.43, 0.0893, 0.1134], ["W", 0.9324, 0.7583, 0.0529], ["Se", 0.5973, 0.4228, 0.9928], ["Se", 0.5995, 0.423, 0.1149], ["W", 0.9309, 0.2578, 0.0541], ["Se", 0.5991, 0.922, 0.9928], ["Se", 0.5996, 0.9228, 0.1162], ["Mg", 0.9016, 0.4411, 0.5026], ["Sr", 0.6293, 0.0986, 0.6571], ["O", 0.5756, 0.028, 0.8825], ["O", 0.2555, 0.9211, 0.5599], ["Sr", 0.1567, 0.5974, 0.7493], ["O", 0.9797, 0.2752, 0.2873], ["Mg", 0.2271, 0.0301, 0.6097], ["O", 0.2177, 0.7126, 0.3502], ["O", 0.137, 0.1326, 0.2863], ["O", 0.0882, 0.7786, 0.7544], ["Mg", 0.7359, 0.5706, 0.4602], ["O", 0.7408, 0.1553, 0.7928], ["O", 0.855, 0.5392, 0.648], ["O", 0.905, 0.8857, 0.2399], ["Sr", 0.1685, 0.2026, 0.7183], ["Sr", 0.2458, 0.5431, 0.636], ["Sr", 0.4468, 0.8457, 0.5112], ["Sr", 0.8926, 0.2373, 0.5761], ["Mg", 0.2166, 0.8991, 0.6919], ["O", 0.5692, 0.478, 0.5061], ["O", 0.4314, 0.3627, 0.7216], ["Sr", 0.0539, 0.6869, 0.5868], ["Mg", 0.4688, 0.5628, 0.5296], ["Mg", 0.2889, 0.53, 0.8475], ["Mg", 0.7066, 0.634, 0.7905], ["O", 0.8382, 0.3634, 0.8721], ["O", 0.6162, 0.2487, 0.715], ["Mg", 0.5413, 0.0801, 0.319], ["O", 0.1085, 0.2685, 0.3868], ["Mg", 0.2611, 0.0225, 0.5018], ["O", 0.9048, 0.6334, 0.4112], ["O", 0.6691, 0.2212, 0.3627], ["O", 0.5467, 0.9503, 0.5899], ["Sr", 0.7078, 0.3975, 0.284], ["O", 0.3207, 0.2005, 0.5337], ["Sr", 0.9336, 0.1126, 0.2292], ["Mg", 0.2044, 0.5735, 0.518], ["Sr", 0.1394, 0.4969, 0.4074], ["Sr", 0.8178, 0.7406, 0.3494], ["Mg", 0.614, 0.8241, 0.5988], ["Sr", 0.936, 0.5907, 0.828], ["O", 0.8071, 0.6996, 0.8508], ["O", 0.2915, 0.6936, 0.5733], ["Sr", 0.9573, 0.0068, 0.6132], ["Mg", 0.7672, 0.9252, 0.706], ["Sr", 0.6586, 0.8422, 0.2743], ["O", 0.5951, 0.7575, 0.5349], ["O", 0.4637, 0.7064, 0.8544], ["O", 0.1946, 0.1795, 0.6305], ["O", 0.9085, 0.3666, 0.4382], ["Sr", 0.556, 0.5511, 0.6674], ["O", 0.1362, 0.9246, 0.4499], ["O", 0.8793, 0.4774, 0.2205], ["Sr", 0.0594, 0.5, 0.2699], ["Sr", 0.342, 0.8294, 0.8627], ["Mg", 0.4312, 0.806, 0.7214], ["O", 0.251, 0.9518, 0.2436], ["O", 0.735, 0.2922, 0.5366], ["Mg", 0.0363, 0.7293, 0.464], ["O", 0.067, 0.8455, 0.3277], ["Sr", 0.8991, 0.73, 0.6991], ["Sr", 0.3348, 0.2345, 0.8389], ["O", 0.5276, 0.2173, 0.8148], ["O", 0.7672, 0.5237, 0.7563], ["Sr", 0.5031, 0.1447, 0.5662], ["Sr", 0.3668, 0.2054, 0.2607], ["O", 0.3891, 0.6121, 0.7163], ["Sr", 0.7101, 0.4783, 0.5755], ["Sr", 0.3364, 0.8982, 0.4161], ["Mg", 0.0842, 0.9438, 0.2672], ["Sr", 0.967, 0.9243, 0.8156], ["Sr", 0.8696, 0.1788, 0.3613], ["Sr", 0.4636, 0.4935, 0.4105], ["Sr", 0.4765, 0.9803, 0.2147], ["O", 0.1881, 0.687, 0.4665], ["O", 0.3813, 0.0353, 0.646], ["Mg", 0.3508, 0.8624, 0.6115], ["Mg", 0.4941, 0.2517, 0.3793], ["O", 0.7828, 0.9378, 0.3484], ["Sr", 0.6631, 0.9177, 0.8119], ["Sr", 0.164, 0.2475, 0.4799], ["Mg", 0.2456, 0.9445, 0.7833], ["O", 0.5971, 0.9273, 0.4389], ["Sr", 0.5801, 0.6014, 0.8872], ["O", 0.953, 0.3869, 0.7331], ["Mg", 0.5551, 0.0979, 0.765], ["O", 0.5143, 0.6751, 0.3452], ["O", 0.515, 0.3216, 0.6218], ["O", 0.6923, 0.7044, 0.4263], ["O", 0.2755, 0.7622, 0.6746], ["Mg", 0.6692, 0.2061, 0.8491], ["O", 0.5293, 0.488, 0.8101], ["Mg", 0.4346, 0.2101, 0.6844], ["Mg", 0.5786, 0.364, 0.7668], ["O", 0.3481, 0.2477, 0.4266], ["O", 0.3284, 0.4162, 0.8941], ["Mg", 0.8102, 0.4262, 0.3932], ["Mg", 0.0325, 0.6771, 0.3571], ["Sr", 0.1649, 0.0723, 0.3771], ["Mg", 0.2667, 0.8859, 0.3079], ["O", 0.4088, 0.5047, 0.5981], ["Mg", 0.1507, 0.3003, 0.3147], ["O", 0.4504, 0.0822, 0.4802], ["Sr", 0.9803, 0.2784, 0.8222], ["O", 0.3968, 0.9021, 0.7785], ["O", 0.4556, 0.882, 0.2958], ["O", 0.3057, 0.5009, 0.4823], ["O", 0.9151, 0.4971, 0.332], ["Mg", 0.3972, 0.4834, 0.7625], ["O", 0.4853, 0.3727, 0.3298], ["Mg", 0.3525, 0.3123, 0.5931], ["O", 0.8847, 0.0514, 0.8643], ["O", 0.8925, 0.6132, 0.513], ["Mg", 0.4758, 0.2906, 0.4793], ["O", 0.0378, 0.4588, 0.5512], ["O", 0.1553, 0.5902, 0.8388], ["O", 0.697, 0.988, 0.2079], ["Sr", 0.7787, 0.8879, 0.4851], ["Mg", 0.8074, 0.4207, 0.7075], ["Mg", 0.3628, 0.6916, 0.3223], ["O", 0.6691, 0.6227, 0.2746], ["O", 0.4299, 0.4328, 0.228], ["O", 0.6151, 0.9567, 0.7201], ["O", 0.9387, 0.0807, 0.7528], ["Mg", 0.6284, 0.8211, 0.3909], ["O", 0.7343, 0.8103, 0.6452], ["O", 0.2723, 0.4986, 0.3023], ["Mg", 0.8568, 0.1869, 0.7293], ["O", 0.073, 0.8771, 0.6422], ["O", 0.1966, 0.9897, 0.8438], ["O", 0.5595, 0.1747, 0.2584], ["O", 0.2746, 0.07, 0.7311], ["O", 0.224, 0.3811, 0.7956], ["Sr", 0.6757, 0.1708, 0.4533], ["O", 0.7548, 0.7922, 0.7541], ["O", 0.6382, 0.3826, 0.4284], ["O", 0.3716, 0.0551, 0.3501], ["Mg", 0.464, 0.5123, 0.2962], ["O", 0.942, 0.0868, 0.5312], ["O", 0.8527, 0.1244, 0.6584], ["H", 0.8609, 0.798, 0.2251], ["H", 0.8493, 0.4767, 0.1879], ["H", 0.363, 0.4426, 0.21], ["H", 0.6608, 0.5979, 0.2407], ["H", 0.8837, 0.0404, 0.899], ["H", 0.8614, 0.3799, 0.906], ["H", 0.2782, 0.39, 0.9239], ["H", 0.6255, 0.0132, 0.9075]]}, "definitions": "The barrier for holes is the channel's valence edge less the insulator's, and that for electrons is the insulator's conduction edge less the channel's. By our own rule, the glass's valence edge passes over one filled level for every 20 anions, which in oxides usually puts it 0.2 to 0.7 eV under the highest, and with nitrogen can put it further. Its conduction edge passes over up to as many empty levels that are spread over fewer than ten atoms.", "run_times": ["r²SCAN and HSE06 on the channel in our DFT code, 2 runs (3 to 12 atoms): 24 to 45 s each on 16 vCPUs (AMD EPYC, Intel Xeon).", "melt, quench and vibrations of the glass with PET-MAD, 6 runs (116 atoms): 2,060 to 2,735 s each on 4 vCPUs (AMD EPYC).", "r²SCAN relaxation of the glass in our DFT code, 6 runs (116 atoms): 131 to 851 s each on 16 vCPUs (AMD EPYC).", "levels of the glass in our DFT code, once with HSE06 and twice with dielectric-dependent PBE0, 6 runs (116 atoms): 345 to 571 s each on 16 vCPUs (AMD EPYC, Intel Xeon).", "melt and quench of the film with PET-MAD, 16 runs (148 atoms): 2,002 to 3,001 s each on 4 vCPUs (AMD EPYC).", "relaxation of the sheet on the film with PET-MAD and D3, 16 runs (184 atoms): 338 to 1,171 s each on 4 vCPUs (AMD EPYC, Intel Xeon).", "r²SCAN+rVV10 relaxation of the stack in our DFT code, 16 runs (184 atoms): 111 to 440 s each on 16 vCPUs (AMD EPYC, Intel Xeon)."]}